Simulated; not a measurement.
{"material": "amorphous Si₉₁Ca₉ oxynitride with 29% N", "nominal_atomic_percent": {"Ca": 3.37, "N": 18.13, "O": 44.39, "Si": 34.11}, "how_its_cells_were_made": "The learned potential PET-MAD-S 1.6 cooled 6 melts of about 99 atoms (starting temperature 3700 to 4300 K) at 81 to 95 K/ps, with its pressure corrected to DFT's, to 45% of their starting temperature, and then to 300 K in a few ps. VASP, in r²SCAN+rVV10 without spin, then relaxed each glass's atoms and volume at 0 K. Springs kept the hot anions from pairing. So fast a quench leaves more disorder than a real glass has, and the composition may really crystallise or unmix.", "cell": "Number 5 of 6. One cell's values scatter about the glass's.", "atoms_in_the_cell": {"Ca": 4, "N": 18, "O": 43, "Si": 33}, "structure": {"method": "A learned potential's quench, last relaxed in r²SCAN+rVV10 by our DFT code.", "cubic_cell_side_angstrom": 10.833, "positions_angstrom": {"Ca": [[1.13, 6.39, 6.54], [8.9, 8.5, 6.87], [6.11, 4.4, 5.97], [0.52, 2.29, 3.81]], "N": [[6.94, 9.01, 7.99], [1.82, 0.28, 3.68], [0.5, 8.3, 7.75], [9.62, 5.7, 1.01], [6.47, 1.47, 1.27], [6.08, 10.63, 10.34], [8.38, 5.82, 3.59], [7.71, 3.87, 1.56], [2.18, 0.59, 10.29], [6.71, 6.36, 7.28], [8.39, 4.19, 6.77], [2.01, 8.92, 5.45], [6.33, 2.67, 4.02], [4.13, 7.57, 0.76], [10.4, 2.16, 5.92], [6.76, 6.69, 1.96], [5.95, 9.39, 2.01], [3.96, 0.58, 1.51]], "O": [[10.44, 10.27, 6.18], [4.83, 7.58, 8.9], [4.33, 5.36, 10.05], [10.69, 0.37, 9.54], [10.75, 6.6, 9.61], [6.71, 8.05, 10.6], [0.94, 8.98, 10.43], [5.87, 1.78, 6.46], [1.42, 2.24, 8.31], [2.14, 2.17, 1.8], [2.29, 4.56, 8.79], [4.71, 8.46, 6.59], [6.21, 10.79, 4.23], [5.81, 6.07, 4.45], [7.28, 8.34, 4.22], [8.44, 1.5, 10.21], [1.44, 6.71, 1.13], [10.78, 10.68, 1.31], [4.26, 7.91, 4.09], [4.12, 4.42, 4.63], [10.73, 3.99, 9.86], [3.25, 6.48, 5.68], [9.88, 6.83, 5.71], [8.19, 0.84, 5.36], [8.83, 0.64, 7.77], [4.6, 3.61, 7.97], [3.61, 2.84, 10.38], [10.43, 4.45, 4.82], [4.97, 3.57, 2.17], [8.6, 9.75, 9.83], [2.42, 7.17, 9.37], [2.23, 8.6, 2.65], [3.91, 1.11, 8.2], [1.88, 10.63, 7.58], [10.76, 9.35, 3.68], [0.13, 6.43, 3.3], [8.51, 5.41, 9.31], [3.66, 2.01, 3.98], [9.95, 8.2, 1.55], [8.48, 10.16, 2.73], [3.26, 6.03, 2.86], [6.24, 2.17, 9.15], [0.22, 4.39, 7.3]], "Si": [[5.83, 7.82, 7.66], [3.57, 8.14, 5.53], [6.99, 9.33, 9.63], [9.92, 3.71, 6.25], [9.89, 5.37, 10.19], [2.81, 7.27, 1.89], [2.98, 1.05, 2.84], [0.75, 10.54, 10.71], [3.89, 6.94, 10.0], [0.94, 7.83, 9.29], [6.67, 1.31, 5.04], [5.18, 2.04, 7.94], [2.33, 0.93, 8.6], [6.84, 1.36, 10.44], [7.93, 5.4, 7.81], [5.86, 7.87, 1.13], [3.02, 1.64, 0.49], [1.02, 9.55, 6.77], [5.53, 10.83, 1.15], [9.13, 0.35, 9.33], [6.54, 2.93, 2.17], [9.84, 5.94, 4.38], [7.01, 9.69, 3.31], [0.91, 3.73, 8.62], [1.55, 9.5, 3.83], [4.68, 3.21, 3.71], [10.75, 6.78, 1.72], [4.13, 6.13, 4.25], [8.09, 5.43, 1.87], [9.53, 0.83, 6.32], [9.96, 9.62, 2.3], [7.01, 6.82, 3.64], [3.74, 4.08, 9.33]]}}, "density": {"method": "The volume that VASP's r²SCAN+rVV10 gave after the learned potential's quench.", "known_error": "It was 4% from the measured density (root mean square) in 45 oxide glasses and dense films.", "g_per_cm3": 2.65}, "thermal_conductivity": {"method": "Calculated by the harmonic theory of Allen and Feldman, in r²SCAN+rVV10 without spin, by our plane-wave PAW DFT code. That relaxed the cell's atoms again at its volume, to 0.003 eV/Å, and found its force constants by perturbation theory, at 500 eV and Γ. They were interpolated to 4×4×4 wavevectors, with the long-ranged forces of the Born charges. A mode's diffusivity sums its couplings to the others by the heat flux, and we gave that sum's delta function a Gaussian's standard deviation of 1.6 meV, which is four spacings of the lower half of the modes. The modes have Bose–Einstein statistics, and the structure is frozen at every temperature. Anharmonicity, the long free paths of sound waves, any electrons' heat and a film's interfaces are left out.", "known_error": "It usually reads low, and it failed its check on films. For about 55 bulk oxide glasses at room temperature, it gave a median 0.8 of the measured value, and 0.65 to 1.1 for eight in ten. About a quarter of those were measured as diffusivities, which we multiplied by our own heat capacities. For 19 oxide and nitride films the median was 0.8 too, but that range was 0.5 to 1.6, and it predicted the changes between one laboratory's films no better than assuming none. In–Zn and In–Ga–Zn oxides read 0.45 to 0.75, and no oxide of Hf or Zr could be checked. Other temperatures are nearly unchecked, and the cold values can be much lower still, as Si₃N₄'s was at 100 K.", "at_300_k_w_per_m_k": 1.01, "along_x_y_and_z_at_300_k_w_per_m_k": [1.09, 0.98, 0.969], "by_temperature_w_per_m_k": {"100 K": 0.443, "150 K": 0.657, "200 K": 0.813, "250 K": 0.927, "300 K": 1.01, "400 K": 1.13, "500 K": 1.2, "600 K": 1.24}}, "dielectric_response": {"method": "Perturbation theory in r²SCAN+rVV10 by our DFT code, on a shifted 2×2×2 mesh, with the ions' part from the harmonic modes at Γ. One soft mode can dominate that part in a cell.", "known_error": "These weren't themselves checked against measurements. In 356 oxide cells both constants were a median 2% above those of a method in VASP, whose static constant erred by about 25% against measured oxides. That one was 1.6 to 1.8 times too high for five of nine films with much La or Zr, and only 0.4 to 0.6 of the four highest measured constants, those of Nb₂O₅, SrTa₂O₆, LaLuO₃ and a bismuth borate.", "electronic_dielectric_constant": 2.8, "static_dielectric_constant": 6.92, "mean_born_charges_e": {"Ca": 2.37, "N": -2.13, "O": -1.79, "Si": 3.2}}, "run_times": ["r²SCAN+rVV10 relaxation, perturbation theory with a field and Allen–Feldman sums in our DFT code (98 atoms): 447 s on 16 vCPUs (AMD EPYC)."]}